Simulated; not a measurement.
{"material": "HfN on InGaP₂(001)", "family": "semiconductors under one contact", "design": {"semiconductor": "InGaP2", "face": "(001)", "contact": "HfN"}, "name": "HfN on InGaP₂(001)", "semiconductor": "InGaP2", "semiconductor_face": "(001)", "contact": "HfN", "contact_structure": "rock salt", "contact_space_group": "Fm-3m", "spin": "none, so any magnetic order is left out", "terminating_element": null, "segregated_element": null, "method": "Periodic cells of alternating semiconductor and contact, each with two interfaces and its own orientation of the contact, which takes the strain. The learned potential PET-MAD chose each cell's endings and arrangement. Our DFT code then relaxed all but the semiconductor's middle in r²SCAN (PAW, 480 eV). A barrier joins r²SCAN's Fermi level to the bulk's HSE06 band edges through the electrostatic potential in that middle, with spin–orbit coupling in the valence edge. It and the interface energy are means of the cell's two interfaces. The interface energy is against the bulk semiconductor and the strained contact, whose strain energy is the learned potential's, at the chemical potentials given, which are in the middle of any range that is left free, and against the pure element for any added atoms. That with no reservoir has each cell at the potentials that favour it least, of those that the two crystals allow with the difference between the two mixed elements held as given. A relaxation has settled once its forces are under 0.12 eV/Å and the next step promises under 0.03 eV, or once they are under 0.35 eV/Å and two steps have gained under 0.03 eV.", "check_against_measurements": {"summary": "The calculated electron barriers were compared with 84 published values, for cleanly laid metals and a few silicides on 16 semiconductors, and their difference between two semiconductors under one contact was 0.42 eV off (root mean square), or 0.38 eV without two partly finished cases. Diamond, SiC, GaN and ZnO were then set aside, as their barriers had been 0.6 to 1.2 eV off in separate checks of changing the contact, and on the other eleven it was 0.30 eV off, against 0.58 eV for predicting none, with barriers that were 0.16 eV too low on average, and nearly 0.4 eV on ZnS, ZnTe and CdTe. The difference between two contacts on one III–V crystal was worse than predicting none, and so was that between two nitrides or other such compounds on Si or Ge. On Ge, counting a later comparison, six of the seven contacts that were calculated under 0.35 eV measure 0.49 to 0.60. The ordered alloys, InAs, GaSb, AlSb, AlP, BP, BAs, BeTe, CdSe, the polar faces of CdS, compound contacts on any of these but Si and Ge, hole barriers, interface energies and the effect of changing the face are unchecked.", "properties": {"electron barrier": {"bar": "missed, with an error in a change of 0.42 eV, against a bar of 0.40 and 1.50 for predicting no change, once two partly finished cases are counted", "least_change_taken_as_resolved": "0.45 eV"}}, "failed": {"a barrier's change between two contacts on one III–V crystal": "an error in a change of 0.22 eV, against a bar of 0.40 and 0.17 for predicting no change", "a barrier's change between two nitrides or other such compounds on Si or Ge": "an error in a change of 0.36 eV, against a bar of 0.40 and 0.26 for predicting no change"}}, "notes": ["every interface is clean and at 0 K; the search lets the outer 3 to 4 Å of each crystal mix, which for a reactive metal can take up most or all of the contact, as that may be only 11 Å thick", "the search is short and can miss the lowest arrangement, and the barriers have no image lowering or band bending", "the k-mesh is shifted to leave out the zone's centre, so states at a band's very edge aren't sampled; a negative barrier means that the Fermi level lies in the band, and its size is rough", "VASP supplied the band edges' small steps from the k-mesh to the true extrema, and the spin–orbit shift", "the two mixed elements' chemical potentials differ as the energies of formation of InP and GaP do, or as nearly as the contact allows", "InGaP₂ is an ordered crystal, which stands for the alloy with equal parts"], "caution": "Some of these results are doubtful; see the notes after them.", "electron_barrier_eV": 0.92, "hole_barrier_eV": 0.81, "hse06_band_gap_eV": 1.73, "interface_energy_J_per_m2": 0.98, "interface_energy_with_no_reservoir_J_per_m2": 1.45, "values_are": "means over the cells", "cells_without_a_result": 0, "barrier_standard_error_eV": 0.1, "barrier_standard_error_is": "from the 0.14 eV by which such a contact's cells usually scatter", "chemical_potentials_against_the_elements_eV": {"In": -0.35, "Ga": -0.64, "P": -0.35, "Hf": -1.88, "N": -1.88}, "cells": [{"contact_face": "(100)", "contact_strains_percent": [-1.1, -1.1], "area_angstrom2": 80.1, "formula": "Ga20Hf47In20N48P46", "electron_barrier_eV": 0.95, "hole_barrier_eV": 0.78, "interface_energy_J_per_m2": 0.8, "rough_electron_barriers_at_the_semiconductors_upper_and_lower_faces_from_the_field_in_its_middle_eV": [0.9, 1.01], "k_mesh": [4, 4, 1], "largest_force_eV_per_angstrom": 0.088, "relaxation_settled": true, "thickest_mixed_layer_angstrom": 0.0, "contact_atoms": 95, "contact_atoms_over_3.6_angstrom_from_the_semiconductors": 66, "structure_from_the_learned_potential": {"lattice_angstrom": [[4.002, 8.004, 0.0], [-8.004, 4.002, 0.0], [-2.195, 0.533, 39.5]], "species": ["N", "N", "N", "N", "N", "Hf", "Hf", "Hf", "N", "N", "Hf", "Hf", "N", "Hf", "Hf", "Hf", "N", "N", "N", "N", "N", "N", "N", "N", "Hf", "Hf", "Hf", "Hf", "Hf", "Hf", "Hf", "P", "P", "P", "P", "P", "In", "In", "In", "In", "In", "P", "P", "P", "P", "P", "Ga", "Ga", "Ga", "Ga", "Ga", "P", "P", "P", "P", "P", "In", "In", "In", "In", "In", "P", "P", "P", "P", "P", "Ga", "Ga", "Ga", "Ga", "Ga", "P", "P", "P", "P", "P", "In", "In", "In", "In", "In", "P", "P", "P", "P", "P", "Ga", "Ga", "Ga", "Ga", "Ga", "P", "P", "P", "P", "P", "In", "In", "In", "In", "In", "P", "P", "P", "P", "P", "Ga", "Ga", "Ga", "Ga", "Ga", "P", "P", "P", "P", "P", "P", "Hf", "Hf", "Hf", "Hf", "Hf", "N", "N", "N", "Hf", "N", "N", "Hf", "Hf", "N", "N", "N", "Hf", "Hf", "Hf", "Hf", "Hf", "Hf", "N", "N", "N", "N", "Hf", "N", "N", "Hf", "N", "N", "N", "N", "N", "N", "N", "N", "N", "N", "Hf", "Hf", "Hf", "Hf", "Hf", "Hf", "Hf", "Hf", "N", "N", "N", "N", "N", "N", "N", "N", "Hf", "Hf", "Hf", "Hf", "Hf", "Hf", "Hf", "Hf"], "cartesian_positions_angstrom": [[-7.944, 3.999, -16.235], [-3.944, 2.006, -16.298], [-1.95, 6.007, -16.251], [-0.955, 3.038, -16.107], [1.086, 7.04, -16.101], [0.046, 5.047, -16.181], [-1.958, 1.03, -16.191], [-6.963, 5.982, -16.17], [-2.934, 8.974, -16.092], [-4.965, 4.972, -16.089], [-4.923, 10.02, -16.166], [-3.941, 6.972, -16.165], [-5.951, 8.008, -16.073], [-1.931, 10.974, -16.165], [-0.926, 8.018, -16.17], [-2.969, 3.999, -16.166], [-1.752, 1.01, -14.09], [-2.13, 11.0, -14.071], [-0.972, 7.821, -14.054], [0.074, 5.092, -14.013], [-2.889, 4.192, -14.0], [-6.98, 6.009, -13.968], [-3.991, 6.933, -13.976], [-4.915, 9.987, -13.941], [-1.069, 3.001, -13.866], [1.067, 7.187, -13.801], [-2.814, 9.005, -13.789], [-4.923, 4.835, -13.778], [-5.956, 8.01, -13.788], [-7.932, 4.013, -13.361], [-1.912, 6.032, -13.355], [-5.981, 4.164, -11.453], [2.118, 7.868, -11.451], [-2.771, 7.962, -11.38], [-0.968, 4.019, -11.342], [1.273, 4.041, -11.227], [-1.984, 10.022, -10.038], [-1.902, 1.929, -9.942], [-1.957, 6.078, -9.85], [-6.067, 6.015, -9.804], [2.019, 6.02, -9.786], [-3.981, 2.017, -8.456], [-4.002, 5.988, -8.35], [-3.931, 10.004, -8.343], [0.004, 6.058, -8.267], [-0.03, 1.976, -8.239], [-4.007, 3.984, -7.062], [-3.968, 8.009, -7.04], [0.002, -0.033, -6.989], [-0.022, 4.012, -6.994], [0.007, 8.07, -7.026], [-5.984, 3.991, -5.715], [2.017, 4.003, -5.731], [1.995, 8.004, -5.704], [-2.027, 4.0, -5.712], [-1.986, 8.015, -5.712], [-2.001, 10.005, -4.164], [-6.003, 6.003, -4.164], [2.001, 6.003, -4.164], [-2.001, 2.001, -4.164], [-2.001, 6.003, -4.164], [0.0, 10.005, -2.616], [-4.002, 6.003, -2.616], [-4.002, 10.005, -2.616], [0.0, 2.001, -2.616], [0.0, 6.003, -2.616], [-4.002, 4.002, -1.308], [-4.002, 8.004, -1.308], [0.0, 0.0, -1.308], [0.0, 4.002, -1.308], [0.0, 8.004, -1.308], [-6.003, 4.002, 0.0], [2.001, 4.002, 0.0], [2.001, 8.004, 0.0], [-2.001, 4.002, 0.0], [-2.001, 8.004, 0.0], [-2.001, 10.005, 1.549], [-6.003, 6.003, 1.549], [2.001, 6.003, 1.549], [-2.001, 2.001, 1.549], [-2.001, 6.003, 1.549], [0.0, 10.005, 3.098], [-4.002, 6.003, 3.098], [-4.002, 10.005, 3.098], [0.0, 2.001, 3.098], [0.0, 6.003, 3.098], [-4.002, 4.002, 4.406], [-4.002, 8.004, 4.406], [0.0, 0.0, 4.406], [0.0, 4.002, 4.406], [0.0, 8.004, 4.406], [-6.011, 3.961, 5.699], [2.014, 4.063, 5.721], [1.987, 7.986, 5.718], [-2.007, 3.956, 5.703], [-1.986, 8.019, 5.714], [-5.965, 6.007, 7.166], [-1.884, 5.977, 7.198], [-2.142, 1.961, 7.287], [-2.051, 9.999, 7.316], [2.032, 6.048, 7.353], [-0.014, 1.992, 8.63], [-3.917, 5.989, 8.652], [0.015, 5.95, 8.892], [-0.106, 10.021, 8.946], [-4.0, 9.983, 8.987], [-7.709, 4.14, 10.037], [0.003, 3.842, 10.103], [-3.836, 4.138, 10.14], [-4.1, 7.815, 10.154], [-0.439, 7.94, 10.164], [-6.052, 7.119, 11.394], [-5.764, 4.855, 11.402], [-1.864, 4.012, 11.506], [-2.354, 7.722, 11.649], [3.011, 8.471, 11.902], [0.874, 8.109, 12.01], [-2.122, 5.582, 13.606], [-1.188, 2.511, 13.637], [-3.103, 8.517, 14.042], [-5.157, 4.527, 14.076], [-6.148, 7.538, 14.087], [-5.131, 9.539, 14.178], [-0.149, 4.553, 14.175], [-2.128, 10.53, 14.18], [-0.12, 9.486, 14.129], [-3.163, 3.521, 14.206], [-4.125, 6.503, 14.204], [-4.141, 11.568, 14.172], [0.871, 6.56, 14.169], [-7.155, 5.579, 14.302], [-1.133, 7.481, 14.351], [1.904, 8.603, 14.466], [-0.167, 4.528, 16.439], [-3.116, 3.551, 16.432], [-4.121, 6.521, 16.443], [-5.13, 9.526, 16.48], [-7.153, 5.567, 16.482], [-2.135, 10.534, 16.471], [-5.137, 4.536, 16.357], [-3.131, 8.525, 16.358], [-6.143, 7.544, 16.375], [-0.133, 9.536, 16.384], [-1.155, 7.505, 16.508], [0.868, 6.536, 16.409], [-4.135, 11.552, 16.42], [1.877, 8.572, 16.554], [-2.136, 5.519, 16.428], [-1.137, 2.562, 16.463], [-4.136, 6.536, 18.719], [-3.136, 3.538, 18.734], [-0.134, 4.54, 18.751], [-7.139, 5.542, 18.768], [-2.135, 10.542, 18.714], [-1.136, 7.536, 18.779], [1.867, 8.544, 18.79], [-5.138, 9.541, 18.757], [-4.131, 11.538, 18.737], [-3.142, 8.536, 18.718], [-0.143, 9.545, 18.738], [0.864, 6.53, 18.76], [-6.138, 7.541, 18.734], [-5.137, 4.54, 18.722], [-2.138, 5.533, 18.774], [-1.133, 2.552, 18.795], [-5.141, 4.54, 21.019], [-0.133, 9.544, 21.011], [-1.14, 2.534, 21.054], [-4.139, 11.538, 21.023], [-3.136, 8.539, 21.011], [-2.14, 5.545, 21.039], [0.869, 6.542, 21.039], [-6.136, 7.536, 21.024], [-5.144, 9.531, 21.008], [-4.143, 6.54, 20.971], [-1.133, 7.538, 21.016], [-0.137, 4.538, 21.048], [-7.144, 5.541, 21.02], [-2.138, 10.542, 20.949], [-3.137, 3.548, 21.015], [1.866, 8.539, 20.998]]}, "structure_relaxed_in_r2scan": {"lattice_angstrom": [[4.002, 8.004, 0.0], [-8.004, 4.002, 0.0], [-2.206, 0.535, 39.616]], "species": ["N", "N", "N", "N", "N", "Hf", "Hf", "Hf", "N", "N", "Hf", "Hf", "N", "Hf", "Hf", "Hf", "N", "N", "N", "N", "N", "N", "N", "N", "Hf", "Hf", "Hf", "Hf", "Hf", "Hf", "Hf", "P", "P", "P", "P", "P", "In", "In", "In", "In", "In", "P", "P", "P", "P", "P", "Ga", "Ga", "Ga", "Ga", "Ga", "P", "P", "P", "P", "P", "In", "In", "In", "In", "In", "P", "P", "P", "P", "P", "Ga", "Ga", "Ga", "Ga", "Ga", "P", "P", "P", "P", "P", "In", "In", "In", "In", "In", "P", "P", "P", "P", "P", "Ga", "Ga", "Ga", "Ga", "Ga", "P", "P", "P", "P", "P", "In", "In", "In", "In", "In", "P", "P", "P", "P", "P", "Ga", "Ga", "Ga", "Ga", "Ga", "P", "P", "P", "P", "P", "P", "Hf", "Hf", "Hf", "Hf", "Hf", "N", "N", "N", "Hf", "N", "N", "Hf", "Hf", "N", "N", "N", "Hf", "Hf", "Hf", "Hf", "Hf", "Hf", "N", "N", "N", "N", "Hf", "N", "N", "Hf", "N", "N", "N", "N", "N", "N", "N", "N", "N", "N", "Hf", "Hf", "Hf", "Hf", "Hf", "Hf", "Hf", "Hf", "N", "N", "N", "N", "N", "N", "N", "N", "Hf", "Hf", "Hf", "Hf", "Hf", "Hf", "Hf", "Hf"], "cartesian_positions_angstrom": [[-7.944, 4.008, -16.349], [-3.926, 2.017, -16.36], [-1.943, 6.013, -16.36], [-0.934, 3.035, -16.179], [1.092, 7.035, -16.156], [0.062, 5.054, -16.18], [-1.948, 1.043, -16.182], [-6.948, 5.994, -16.168], [-2.948, 8.986, -16.169], [-4.95, 5.0, -16.148], [-4.916, 10.033, -16.158], [-3.93, 6.981, -16.164], [-5.931, 8.02, -16.138], [-1.923, 10.983, -16.194], [-0.915, 8.027, -16.198], [-2.959, 4.005, -16.17], [-1.7, 0.997, -14.1], [-2.171, 11.035, -14.097], [-1.002, 7.777, -14.084], [0.087, 5.08, -14.016], [-2.856, 4.255, -14.025], [-6.951, 6.02, -13.983], [-3.978, 6.964, -14.015], [-4.93, 9.994, -13.97], [-1.06, 3.05, -13.94], [1.08, 7.199, -13.886], [-2.794, 8.989, -13.889], [-4.94, 4.833, -13.873], [-5.947, 8.021, -13.731], [-7.931, 4.026, -13.296], [-1.914, 6.046, -13.283], [-5.943, 4.169, -11.467], [2.084, 7.856, -11.469], [-2.828, 7.949, -11.408], [-1.005, 4.011, -11.36], [1.231, 4.039, -11.213], [-1.982, 10.005, -10.076], [-1.909, 1.913, -9.963], [-1.959, 6.081, -9.858], [-6.072, 6.002, -9.801], [2.022, 6.027, -9.785], [-3.988, 2.015, -8.46], [-3.998, 5.99, -8.345], [-3.919, 9.994, -8.348], [-0.001, 6.056, -8.269], [-0.039, 1.958, -8.244], [-4.015, 3.982, -7.065], [-3.966, 8.005, -7.038], [-0.002, -0.048, -6.992], [-0.03, 4.002, -7.003], [0.005, 8.071, -7.03], [-5.992, 3.991, -5.715], [2.01, 4.003, -5.735], [1.992, 8.003, -5.706], [-2.033, 4.0, -5.714], [-1.986, 8.015, -5.709], [-2.001, 10.005, -4.164], [-6.003, 6.003, -4.164], [2.001, 6.003, -4.164], [-2.001, 2.001, -4.164], [-2.001, 6.003, -4.164], [0.0, 10.005, -2.616], [-4.002, 6.003, -2.616], [-4.002, 10.005, -2.616], [0.0, 2.001, -2.616], [0.0, 6.003, -2.616], [-4.002, 4.002, -1.308], [-4.002, 8.004, -1.308], [0.0, 0.0, -1.308], [0.0, 4.002, -1.308], [0.0, 8.004, -1.308], [-6.003, 4.002, 0.0], [2.001, 4.002, 0.0], [2.001, 8.004, 0.0], [-2.001, 4.002, 0.0], [-2.001, 8.004, 0.0], [-2.001, 10.005, 1.549], [-6.003, 6.003, 1.549], [2.001, 6.003, 1.549], [-2.001, 2.001, 1.549], [-2.001, 6.003, 1.549], [0.0, 10.005, 3.098], [-4.002, 6.003, 3.098], [-4.002, 10.005, 3.098], [0.0, 2.001, 3.098], [0.0, 6.003, 3.098], [-4.002, 4.002, 4.406], [-4.002, 8.004, 4.406], [0.0, 0.0, 4.406], [0.0, 4.002, 4.406], [0.0, 8.004, 4.406], [-6.014, 3.969, 5.7], [2.014, 4.064, 5.725], [1.988, 7.993, 5.72], [-2.008, 3.962, 5.712], [-1.986, 8.017, 5.715], [-5.968, 6.01, 7.169], [-1.887, 5.981, 7.21], [-2.137, 1.964, 7.291], [-2.049, 10.0, 7.304], [2.03, 6.052, 7.348], [-0.01, 1.989, 8.642], [-3.924, 5.992, 8.662], [0.019, 5.959, 8.895], [-0.11, 10.021, 8.933], [-3.996, 9.979, 8.972], [-7.72, 4.118, 10.035], [-0.007, 3.845, 10.108], [-3.852, 4.131, 10.137], [-4.094, 7.826, 10.161], [-0.428, 7.949, 10.166], [-6.053, 7.118, 11.412], [-5.774, 4.864, 11.413], [-1.886, 3.99, 11.487], [-2.341, 7.706, 11.648], [3.007, 8.485, 11.892], [0.881, 8.134, 12.011], [-2.112, 5.594, 13.574], [-1.194, 2.534, 13.603], [-3.09, 8.527, 14.032], [-5.145, 4.535, 14.075], [-6.15, 7.563, 14.097], [-5.116, 9.549, 14.176], [-0.157, 4.56, 14.163], [-2.13, 10.547, 14.207], [-0.109, 9.502, 14.113], [-3.137, 3.549, 14.205], [-4.114, 6.515, 14.21], [-4.149, 11.58, 14.15], [0.87, 6.574, 14.154], [-7.168, 5.59, 14.284], [-1.137, 7.495, 14.334], [1.92, 8.624, 14.454], [-0.168, 4.541, 16.463], [-3.117, 3.57, 16.444], [-4.116, 6.519, 16.451], [-5.144, 9.522, 16.476], [-7.135, 5.596, 16.447], [-2.112, 10.559, 16.492], [-5.146, 4.55, 16.333], [-3.125, 8.547, 16.387], [-6.138, 7.552, 16.35], [-0.134, 9.544, 16.36], [-1.146, 7.513, 16.472], [0.872, 6.556, 16.381], [-4.127, 11.562, 16.445], [1.879, 8.598, 16.527], [-2.129, 5.551, 16.461], [-1.125, 2.557, 16.502], [-4.133, 6.55, 18.792], [-3.131, 3.553, 18.84], [-0.128, 4.547, 18.824], [-7.144, 5.56, 18.841], [-2.129, 10.56, 18.786], [-1.139, 7.541, 18.853], [1.87, 8.555, 18.831], [-5.143, 9.549, 18.837], [-4.131, 11.532, 18.75], [-3.146, 8.574, 18.726], [-0.141, 9.566, 18.702], [0.881, 6.54, 18.701], [-6.129, 7.57, 18.671], [-5.127, 4.536, 18.676], [-2.134, 5.532, 18.77], [-1.148, 2.57, 18.79], [-5.142, 4.556, 21.033], [-0.136, 9.546, 21.035], [-1.14, 2.523, 21.084], [-4.144, 11.564, 21.052], [-3.135, 8.543, 21.038], [-2.153, 5.565, 21.067], [0.866, 6.56, 21.054], [-6.132, 7.546, 21.031], [-5.139, 9.546, 21.115], [-4.133, 6.549, 21.041], [-1.143, 7.533, 21.149], [-0.158, 4.542, 21.104], [-7.15, 5.554, 21.15], [-2.144, 10.552, 21.019], [-3.115, 3.57, 21.134], [1.87, 8.557, 21.051]]}}, {"contact_face": "(111)", "contact_strains_percent": [2.1, -1.7], "area_angstrom2": 80.1, "formula": "Ga20Hf47In20N45P45", "electron_barrier_eV": 0.89, "hole_barrier_eV": 0.84, "interface_energy_J_per_m2": 1.15, "rough_electron_barriers_at_the_semiconductors_upper_and_lower_faces_from_the_field_in_its_middle_eV": [0.77, 1.02], "k_mesh": [6, 2, 1], "largest_force_eV_per_angstrom": 0.095, "relaxation_settled": true, "thickest_mixed_layer_angstrom": 0.0, "contact_atoms": 92, "contact_atoms_over_3.6_angstrom_from_the_semiconductors": 68, "structure_from_the_learned_potential": {"lattice_angstrom": [[4.002, 4.002, 0.0], [-12.006, 8.004, 0.0], [-1.994, -0.755, 39.314]], "species": ["Hf", "Hf", "Hf", "Hf", "Hf", "Hf", "Hf", "Hf", "Hf", "N", "N", "N", "N", "N", "N", "N", "N", "N", "Hf", "Hf", "Hf", "Hf", "Hf", "P", "P", "P", "P", "P", "In", "In", "In", "In", "In", "P", "P", "P", "P", "P", "Ga", "Ga", "Ga", "Ga", "Ga", "P", "P", "P", "P", "P", "In", "In", "In", "In", "In", "P", "P", "P", "P", "P", "Ga", "Ga", "Ga", "Ga", "Ga", "P", "P", "P", "P", "P", "In", "In", "In", "In", "In", "P", "P", "P", "P", "P", "Ga", "Ga", "Ga", "Ga", "Ga", "P", "P", "P", "P", "P", "In", "In", "In", "In", "In", "P", "P", "P", "P", "P", "Ga", "Ga", "Ga", "Ga", "Ga", "P", "P", "P", "P", "P", "Hf", "Hf", "Hf", "Hf", "Hf", "Hf", "N", "N", "N", "N", "N", "N", "N", "N", "N", "Hf", "Hf", "Hf", "Hf", "Hf", "Hf", "Hf", "Hf", "Hf", "N", "N", "N", "N", "N", "N", "N", "N", "N", "Hf", "Hf", "Hf", "Hf", "Hf", "Hf", "Hf", "Hf", "Hf", "N", "N", "N", "N", "N", "N", "N", "N", "N", "Hf", "Hf", "Hf", "Hf", "Hf", "Hf", "Hf", "Hf", "Hf", "N", "N", "N", "N", "N", "N", "N", "N", "N"], "cartesian_positions_angstrom": [[-8.236, 9.689, -15.708], [-6.047, 7.433, -15.738], [-2.852, 8.41, -15.743], [-0.797, 6.097, -15.718], [-3.799, 5.323, -15.719], [1.483, 3.963, -15.656], [-1.648, 2.941, -15.634], [-9.229, 6.55, -15.622], [0.554, 0.734, -15.488], [-5.078, 3.973, -14.692], [-4.21, 7.112, -14.578], [3.21, 3.353, -14.49], [-9.513, 8.424, -14.482], [-2.131, 4.734, -14.411], [-6.413, 9.126, -14.376], [-7.419, 6.129, -14.33], [0.866, 5.776, -14.276], [0.217, 2.597, -14.262], [-3.642, 3.601, -13.24], [-7.717, 7.908, -13.199], [2.031, 2.191, -13.149], [-0.342, 4.314, -13.145], [-4.375, 8.524, -13.17], [-2.004, 7.963, -11.733], [-9.705, 8.148, -11.476], [1.618, 3.986, -11.406], [-5.982, 7.981, -11.298], [-2.065, 3.948, -11.264], [-2.035, 6.126, -9.944], [-5.96, 5.817, -9.95], [-5.98, 10.118, -9.895], [-10.006, 10.02, -9.785], [-2.015, 1.93, -9.784], [-7.963, 6.003, -8.371], [-4.004, 5.999, -8.349], [-7.967, 10.069, -8.323], [-0.062, 6.012, -8.321], [-0.006, 1.962, -8.277], [-7.959, 8.009, -7.058], [-4.002, 4.01, -7.023], [-4.018, 8.009, -7.046], [0.017, -0.001, -6.956], [-0.033, 4.012, -7.019], [-9.959, 8.006, -5.717], [-2.012, 8.006, -5.727], [-5.994, 8.007, -5.717], [1.984, 3.999, -5.712], [-2.014, 3.998, -5.705], [-6.003, 10.005, -4.164], [-2.001, 6.003, -4.164], [-6.003, 6.003, -4.164], [2.001, 2.001, -4.164], [-2.001, 2.001, -4.164], [-8.004, 6.003, -2.616], [0.0, 6.003, -2.616], [-4.002, 6.003, -2.616], [-8.004, 10.005, -2.616], [0.0, 2.001, -2.616], [-8.004, 8.004, -1.308], [-4.002, 4.002, -1.308], [-4.002, 8.004, -1.308], [0.0, 0.0, -1.308], [0.0, 4.002, -1.308], [-10.005, 8.004, 0.0], [-2.001, 8.004, 0.0], [-6.003, 8.004, 0.0], [2.001, 4.002, 0.0], [-2.001, 4.002, 0.0], [-6.003, 10.005, 1.549], [-2.001, 6.003, 1.549], [-6.003, 6.003, 1.549], [2.001, 2.001, 1.549], [-2.001, 2.001, 1.549], [-8.004, 6.003, 3.098], [0.0, 6.003, 3.098], [-4.002, 6.003, 3.098], [-8.004, 10.005, 3.098], [0.0, 2.001, 3.098], [-8.004, 8.004, 4.406], [-4.002, 4.002, 4.406], [-4.002, 8.004, 4.406], [0.0, 0.0, 4.406], [0.0, 4.002, 4.406], [-10.005, 7.996, 5.73], [-2.0, 8.035, 5.709], [-6.003, 8.012, 5.708], [2.0, 3.988, 5.716], [-2.0, 3.959, 5.705], [-2.003, 5.993, 7.175], [-6.02, 6.038, 7.274], [-1.992, 1.969, 7.283], [-9.988, 10.005, 7.28], [-6.018, 9.991, 7.284], [-3.956, 6.025, 8.761], [-0.053, 5.997, 8.769], [0.012, 1.932, 8.834], [-8.014, 6.034, 8.829], [-8.007, 9.989, 8.863], [-4.097, 4.03, 10.011], [-0.022, 3.979, 10.028], [-3.952, 8.009, 10.077], [-8.11, 8.012, 10.213], [-11.875, 7.949, 10.221], [-5.96, 7.951, 11.326], [1.969, 3.972, 11.366], [-2.102, 3.716, 11.36], [-5.99, 4.155, 11.481], [-9.984, 7.946, 11.739], [1.451, 2.267, 13.224], [-1.85, 1.744, 13.22], [-4.125, 3.891, 13.2], [-6.291, 6.246, 13.234], [-0.894, 4.897, 13.276], [-5.587, 9.556, 13.307], [-3.757, 9.042, 14.34], [-4.605, 5.714, 14.383], [0.844, 4.334, 14.44], [-0.085, 1.293, 14.479], [-6.72, 8.048, 14.48], [-2.29, 3.585, 14.495], [-1.374, 6.63, 14.494], [-9.12, 10.128, 14.647], [-9.959, 6.991, 14.756], [-2.783, 5.378, 15.679], [2.566, 3.992, 15.741], [-4.932, 7.57, 15.712], [-5.932, 4.4, 15.702], [-7.326, 9.724, 15.776], [-0.52, 3.116, 15.787], [-8.083, 6.705, 15.788], [-10.399, 8.768, 15.812], [0.402, 6.212, 15.799], [-5.434, 9.313, 17.079], [-6.278, 6.235, 17.04], [-7.707, 11.502, 17.126], [-8.586, 8.421, 17.128], [-1.846, 1.765, 17.107], [1.232, 2.647, 17.109], [-4.093, 4.007, 17.031], [-0.989, 4.901, 17.07], [-3.189, 7.102, 17.066], [-9.015, 10.21, 18.432], [-9.886, 7.083, 18.422], [0.799, 4.446, 18.416], [-0.112, 1.324, 18.43], [-1.41, 6.679, 18.369], [-2.309, 3.561, 18.392], [-3.62, 8.901, 18.357], [-4.52, 5.787, 18.346], [-6.749, 7.994, 18.398], [-7.21, 9.779, 19.713], [-8.08, 6.68, 19.687], [2.578, 4.006, 19.727], [-10.326, 8.888, 19.72], [0.366, 6.227, 19.706], [-0.528, 3.116, 19.71], [-5.824, 4.475, 19.668], [-2.719, 5.349, 19.679], [-4.932, 7.587, 19.661], [1.257, 2.686, 21.043], [-7.635, 11.579, 21.034], [-0.951, 4.895, 21.029], [-1.854, 1.788, 21.052], [-3.143, 7.147, 20.964], [-4.044, 4.019, 20.987], [-5.408, 9.368, 20.986], [-6.277, 6.276, 20.967], [-8.523, 8.468, 21.009], [-8.946, 10.299, 22.354], [-9.856, 7.116, 22.314], [0.865, 4.451, 22.362], [-0.08, 1.352, 22.372], [-1.367, 6.701, 22.3], [-2.31, 3.547, 22.335], [-3.563, 8.946, 22.245], [-4.488, 5.856, 22.256], [-6.724, 8.051, 22.304]]}, "structure_relaxed_in_r2scan": {"lattice_angstrom": [[4.002, 4.002, 0.0], [-12.006, 8.004, 0.0], [-2.014, -0.771, 39.299]], "species": ["Hf", "Hf", "Hf", "Hf", "Hf", "Hf", "Hf", "Hf", "Hf", "N", "N", "N", "N", "N", "N", "N", "N", "N", "Hf", "Hf", "Hf", "Hf", "Hf", "P", "P", "P", "P", "P", "In", "In", "In", "In", "In", "P", "P", "P", "P", "P", "Ga", "Ga", "Ga", "Ga", "Ga", "P", "P", "P", "P", "P", "In", "In", "In", "In", "In", "P", "P", "P", "P", "P", "Ga", "Ga", "Ga", "Ga", "Ga", "P", "P", "P", "P", "P", "In", "In", "In", "In", "In", "P", "P", "P", "P", "P", "Ga", "Ga", "Ga", "Ga", "Ga", "P", "P", "P", "P", "P", "In", "In", "In", "In", "In", "P", "P", "P", "P", "P", "Ga", "Ga", "Ga", "Ga", "Ga", "P", "P", "P", "P", "P", "Hf", "Hf", "Hf", "Hf", "Hf", "Hf", "N", "N", "N", "N", "N", "N", "N", "N", "N", "Hf", "Hf", "Hf", "Hf", "Hf", "Hf", "Hf", "Hf", "Hf", "N", "N", "N", "N", "N", "N", "N", "N", "N", "Hf", "Hf", "Hf", "Hf", "Hf", "Hf", "Hf", "Hf", "Hf", "N", "N", "N", "N", "N", "N", "N", "N", "N", "Hf", "Hf", "Hf", "Hf", "Hf", "Hf", "Hf", "Hf", "Hf", "N", "N", "N", "N", "N", "N", "N", "N", "N"], "cartesian_positions_angstrom": [[-8.201, 9.68, -15.701], [-6.058, 7.416, -15.734], [-2.851, 8.403, -15.713], [-0.812, 6.089, -15.7], [-3.8, 5.322, -15.69], [1.496, 3.985, -15.673], [-1.639, 2.931, -15.622], [-9.236, 6.558, -15.628], [0.589, 0.754, -15.485], [-5.075, 3.943, -14.67], [-4.216, 7.107, -14.559], [3.214, 3.363, -14.532], [-9.503, 8.418, -14.501], [-2.121, 4.71, -14.408], [-6.412, 9.112, -14.373], [-7.422, 6.124, -14.354], [0.89, 5.757, -14.328], [0.252, 2.617, -14.312], [-3.62, 3.577, -13.226], [-7.729, 7.902, -13.202], [2.049, 2.215, -13.159], [-0.32, 4.306, -13.137], [-4.424, 8.534, -13.171], [-2.031, 7.98, -11.749], [-9.856, 8.116, -11.552], [1.67, 4.009, -11.426], [-6.025, 7.978, -11.268], [-2.064, 3.954, -11.241], [-2.038, 6.149, -9.959], [-5.952, 5.803, -9.951], [-5.975, 10.133, -9.888], [-10.016, 9.996, -9.836], [-2.009, 1.926, -9.778], [-7.96, 5.994, -8.364], [-3.999, 5.995, -8.343], [-7.983, 10.057, -8.331], [-0.063, 6.012, -8.326], [0.007, 1.962, -8.273], [-7.965, 8.004, -7.063], [-4.0, 4.003, -7.024], [-4.024, 8.004, -7.043], [0.011, -0.009, -6.964], [-0.033, 4.011, -7.025], [-9.966, 8.004, -5.716], [-2.013, 8.007, -5.723], [-6.0, 8.008, -5.714], [1.982, 4.001, -5.711], [-2.014, 3.998, -5.702], [-6.003, 10.005, -4.164], [-2.001, 6.003, -4.164], [-6.003, 6.003, -4.164], [2.001, 2.001, -4.164], [-2.001, 2.001, -4.164], [-8.004, 6.003, -2.616], [0.0, 6.003, -2.616], [-4.002, 6.003, -2.616], [-8.004, 10.005, -2.616], [0.0, 2.001, -2.616], [-8.004, 8.004, -1.308], [-4.002, 4.002, -1.308], [-4.002, 8.004, -1.308], [0.0, 0.0, -1.308], [0.0, 4.002, -1.308], [-10.005, 8.004, 0.0], [-2.001, 8.004, 0.0], [-6.003, 8.004, 0.0], [2.001, 4.002, 0.0], [-2.001, 4.002, 0.0], [-6.003, 10.005, 1.549], [-2.001, 6.003, 1.549], [-6.003, 6.003, 1.549], [2.001, 2.001, 1.549], [-2.001, 2.001, 1.549], [-8.004, 6.003, 3.098], [0.0, 6.003, 3.098], [-4.002, 6.003, 3.098], [-8.004, 10.005, 3.098], [0.0, 2.001, 3.098], [-8.004, 8.004, 4.406], [-4.002, 4.002, 4.406], [-4.002, 8.004, 4.406], [0.0, 0.0, 4.406], [0.0, 4.002, 4.406], [-10.007, 7.997, 5.733], [-2.005, 8.041, 5.711], [-6.007, 8.015, 5.715], [1.995, 3.993, 5.716], [-2.002, 3.969, 5.703], [-2.024, 6.0, 7.178], [-6.035, 6.038, 7.289], [-2.008, 1.977, 7.276], [-10.002, 10.008, 7.281], [-6.023, 9.994, 7.296], [-3.973, 6.025, 8.774], [-0.067, 6.017, 8.761], [-0.01, 1.946, 8.83], [-8.028, 6.037, 8.85], [-8.024, 10.012, 8.867], [-4.117, 4.032, 10.035], [-0.053, 4.0, 10.005], [-3.983, 8.011, 10.097], [-8.131, 8.032, 10.214], [-11.901, 7.975, 10.231], [-5.999, 7.969, 11.324], [1.898, 3.99, 11.371], [-2.11, 3.704, 11.353], [-5.991, 4.095, 11.512], [-10.009, 7.968, 11.743], [1.461, 2.234, 13.228], [-1.807, 1.783, 13.187], [-4.104, 3.915, 13.216], [-6.278, 6.256, 13.265], [-0.842, 4.915, 13.225], [-5.555, 9.546, 13.324], [-3.726, 9.03, 14.389], [-4.591, 5.708, 14.416], [0.865, 4.384, 14.459], [-0.067, 1.322, 14.523], [-6.693, 8.059, 14.496], [-2.253, 3.602, 14.493], [-1.329, 6.63, 14.536], [-9.096, 10.158, 14.656], [-9.909, 7.016, 14.742], [-2.77, 5.393, 15.665], [2.589, 4.009, 15.717], [-4.896, 7.579, 15.708], [-5.942, 4.412, 15.714], [-7.288, 9.741, 15.775], [-0.499, 3.144, 15.801], [-8.041, 6.735, 15.781], [-10.358, 8.768, 15.838], [0.432, 6.233, 15.817], [-5.423, 9.324, 17.084], [-6.27, 6.232, 17.07], [-7.689, 11.518, 17.121], [-8.558, 8.436, 17.124], [-1.803, 1.779, 17.104], [1.248, 2.657, 17.11], [-4.076, 4.01, 17.058], [-0.986, 4.907, 17.061], [-3.166, 7.094, 17.104], [-8.979, 10.23, 18.405], [-9.847, 7.108, 18.416], [0.822, 4.467, 18.399], [-0.09, 1.345, 18.417], [-1.379, 6.662, 18.39], [-2.265, 3.551, 18.399], [-3.632, 8.895, 18.345], [-4.508, 5.785, 18.317], [-6.756, 8.0, 18.406], [-7.212, 9.774, 19.703], [-8.065, 6.655, 19.685], [2.603, 4.003, 19.728], [-10.317, 8.896, 19.711], [0.368, 6.228, 19.706], [-0.509, 3.113, 19.727], [-5.831, 4.474, 19.662], [-2.744, 5.356, 19.667], [-4.934, 7.564, 19.66], [1.258, 2.661, 21.036], [-7.63, 11.536, 21.042], [-0.96, 4.885, 21.005], [-1.884, 1.777, 21.035], [-3.181, 7.115, 21.001], [-4.043, 4.002, 20.987], [-5.411, 9.368, 20.977], [-6.293, 6.241, 20.98], [-8.531, 8.443, 21.013], [-8.97, 10.284, 22.318], [-9.868, 7.105, 22.31], [0.865, 4.438, 22.322], [-0.083, 1.339, 22.33], [-1.38, 6.674, 22.283], [-2.304, 3.538, 22.325], [-3.579, 8.916, 22.249], [-4.512, 5.826, 22.257], [-6.724, 8.03, 22.29]]}}], "notes_on_the_results": {"notes": ["in cells 1 and 2 the two interfaces together are rich in the semiconductor's anions, as the search could choose among a face's endings and add atoms; a real contact with fewer to draw on could have another barrier", "the search could add or remove atoms at the chemical potentials given, as if from a reservoir, and the interface energy includes what that gained; had the two crystals been their only source, with pure elements left over or the alloy's proportions shifted, the same cells would give 1.45 J/m², or less if those elements reacted in turn", "along (001) this ordered alloy is a stack of pure planes, and the search tried only three of each face's four endings, so which parent compound's layer meets the contact, and a surplus of up to a plane, may come from that limit or from only a slight preference"]}, "run_times": ["structure search with the learned potential PET-MAD, 6 runs (96 to 214 atoms): 521 to 985 s each on 16 vCPUs (AMD EPYC).", "r²SCAN relaxation in our DFT code, 2 runs (177 to 181 atoms): 513 to 610 s each on 16 vCPUs (AMD EPYC, Intel Xeon).", "r²SCAN single point in our DFT code (181 atoms): 2,702 s on 16 vCPUs (Intel Xeon).", "r²SCAN single point in our DFT code (177 atoms): 288 s on 16 vCPUs (AMD EPYC)."]}